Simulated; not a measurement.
{"formula": "Zn2NF", "space_group": "Pna2_1", "property": "Pockels effect", "method": {"name": "r²SCAN perturbation theory for χ⁽²⁾, the Raman tensors, the Born charges and the vibrations at Γ, in a clamped cell at 0 K and at low optical frequency", "program": "The DFT code, with our own scripts for combining those by Veithen, Gonze and Ghosez's formula", "known_error": "In our tests on ten bulk crystals with gaps over 1.5 eV in r²SCAN, a main entry was typically 16% from the measured one and 0.6 to 1.3 times it, but three or four times off against films of AlN and GaN, and other entries were rougher."}, "notes": ["r is in Voigt's notation, with x, y and z along a, b and c. Symmetry gives the entries that aren't listed, and all change sign in the inverted crystal.", "Each largest value is over all polarisations of the light and directions of the field. The field's sense, which isn't given, is the one that makes r positive, and its parts' signs follow that.", "A field E changes the refractive index n by −n³rE/2.", "The remaining notes are on the crystal's structure and ground state.", "The gap in r²SCAN is typically 20 to 30% too narrow, by our tests."], "caution": "The crystal's structure or ground state is in some doubt; see the notes after the results.", "values": {"largest_r_pm_per_V": 1.56, "largest_n3r_pm_per_V": 9.93, "largest_n3r_over_the_permittivity_along_the_field_pm_per_V": 1.14, "of_the_largest_r": {"light_polarised": "at θ = 50° from z and φ = 0° from x", "field": "at θ = 65° from z and φ = 180° from x", "electrons_part_pm_per_V": 0.38, "ions_part_pm_per_V": 1.18, "clamped_permittivity_along_the_field": 10.3, "vibrations_that_give_most": [{"frequency_cm-1": 100, "part_pm_per_V": 0.62, "kinetic_energy": "50% on F and 48% on Zn"}, {"frequency_cm-1": 90, "part_pm_per_V": 0.58, "kinetic_energy": "60% on F and 36% on Zn"}, {"frequency_cm-1": 199, "part_pm_per_V": -0.22, "kinetic_energy": "82% on Zn and 12% on F"}]}, "of_the_largest_n3r_over_the_permittivity": {"light_polarised": "at θ = 64° from z and φ = 0° from x", "field": "at θ = 25° from z and φ = 180° from x", "refractive_index": 1.852, "r_pm_per_V": 1.27, "electrons_part_pm_per_V": -0.09, "ions_part_pm_per_V": 1.36, "clamped_permittivity_along_the_field": 7.06, "vibrations_that_give_most": [{"frequency_cm-1": 90, "part_pm_per_V": 1.5, "kinetic_energy": "60% on F and 36% on Zn"}, {"frequency_cm-1": 199, "part_pm_per_V": -0.44, "kinetic_energy": "82% on Zn and 12% on F"}]}, "r_pm_per_V": {"r51": -1.44, "r13": 1.07, "r23": 0.75, "r42": -0.65, "r33": 0.07}, "electrons_parts_pm_per_V": {"r51": -0.44, "r13": -0.45, "r23": -0.03, "r42": -0.02, "r33": 0.52}, "ions_parts_pm_per_V": {"r51": -0.99, "r13": 1.52, "r23": 0.78, "r42": -0.63, "r33": -0.46}, "refractive_indices_for_light_polarised": {"along a": 1.85, "along b": 1.807, "along c": 1.86}}, "structure": {"cell": {"a": 5.866, "b": 7.356, "c": 6.004}, "sites": [["Zn", "4a", 0.0285, 0.0037, 0], ["Zn", "4a", 0.0877, 0.6522, 0.2461], ["N", "4a", 0.0846, 0.1242, 0.7369], ["F", "4a", 0.0782, 0.5373, 0.5702]], "relaxed_in": "r²SCAN", "starting_structure": "a guess, made by putting other elements into another crystal's structure, and relaxing or resizing it with learned potentials"}, "ground_state": {"method": "r²SCAN", "program": "dft", "energy_above_hull_meV_per_atom": 8, "magnetic_order": "none"}, "notes_on_the_results": {"notes": ["The electrons' response keeps r²SCAN's own gap, which is about 2.0 eV on its k-mesh, though a mesh can miss the band edges. The cell is clamped, as above its acoustic resonances, so the part that a piezoelectric strain adds is left out.", "The product n³r is largest for about the same light and field as r.", "An assumed error of 0.06 eV/Å² in the force constants could change the r in the largest n³r over the permittivity by about 0.15 pm/V.", "The remaining notes are on the crystal's structure and ground state.", "The crystal lies 8 meV per atom above another structure of this formula, one from our own calculations in space group Pbam."]}, "run_times": {"this_property": ["r²SCAN DFPT Raman tensors and χ⁽²⁾ with their ground state (16 atoms, 48 k-points, 210-point k-mesh for the density and further k-points of its own for the field's response): 96 s on 16 vCPUs (AMD EPYC).", "r²SCAN DFPT Γ-point phonons, permittivity and Born charges with their ground state (16 atoms, 72 k-points, further k-points of its own for the field's response): 60 s on 16 vCPUs (AMD EPYC).", "Together these used 42 vCPU-minutes."]}}